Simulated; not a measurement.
{"formula": "YSc3Se6", "space_group": "P2_1/m", "property": "point defect", "of": {"defect": "Zr on Sc's site", "site": ["Sc", "2e", 0.7058, 0.25, 0.9802]}, "method": {"name": "HSE06 supercell at one k-point, with the atoms held where r²SCAN left them after a search in PBEsol, and corrected for its size", "program": "VASP 6.6.1, with our DFT code for the band gap and the permittivities, and pydefect 0.10.1 for the correction"}, "notes": ["Charges from +1 to −1 were calculated, in a supercell of 60 atoms whose images lie 11.4 Å apart. There, at one mean-value k-point, away from Γ, VASP relaxed twelve defect structures with PBEsol, and then, with r²SCAN, the best at each charge that the defect held. A relaxation stops, often at its first step in the second functional, once it is predicted to gain under 4 meV more in the first or 8 meV in the second, and that gain is counted. One that runs out of steps may have up to 50 meV left. The size correction (after Kumagai and Oba) uses a static permittivity of 18 to 22 by axis. Of three sites it is on the one that is lowest at a charge of +1, by 0.19 and 0.34 eV in PBEsol. Its other charges were started only there, and on another site its levels may differ.", "Only the nearest neighbours are listed, so longer bonds may be left out.", "A shallow level's depth isn't the hybrid's own, since the model takes its mass and permittivity from the study in r²SCAN."], "caution": "Some of these results are doubtful; see the notes after them.", "structure": {"cell": {"a": 11.561, "b": 3.909, "c": 11.381, "beta": 112.37}, "sites": [["Y", "2e", 0.0491, 0.25, 0.2056], ["Sc", "2e", 0.1662, 0.25, 0.5957], ["Sc", "2e", 0.437, 0.25, 0.338], ["Sc", "2e", 0.7058, 0.25, 0.9802], ["Se", "2e", 0.1064, 0.25, 0.9684], ["Se", "2e", 0.3923, 0.25, 0.5616], ["Se", "2e", 0.4534, 0.25, 0.113], ["Se", "2e", 0.7418, 0.25, 0.757], ["Se", "2e", 0.7911, 0.25, 0.2385], ["Se", "2e", 0.9264, 0.25, 0.5878]], "relaxed_in": "r²SCAN", "starting_structure": "a calculated one from the Alexandria database"}, "values": {"host_band_gap_eV": 1.17, "stable_charges": [1, 0], "transition_levels": [{"charges": "+1/0", "above_valence_band_eV": 1.14, "below_conduction_band_eV": 0.03, "kind": "shallow donor"}]}, "ground_state": {"method": "r²SCAN", "program": "our DFT code", "energy_above_hull_meV_per_atom": 38, "magnetic_order": "none"}, "notes_on_the_results": {"notes": ["VASP then ran HSE06 on two of the defect's structures and on the perfect cell, with the atoms held. Those are the states that were stable in r²SCAN or might become so, with any other spin that lay lowest in PBEsol but that neither of the two could hold, and the hybrid hasn't tested any other charge. The valence-band top is the perfect cell's highest level, moved by r²SCAN's step from its k-point to the true top, and the gap of 1.2 eV is HSE06's by our DFT code.", "As the Fermi level rises through the gap, the defect's charge goes from +1 to 0. (+1/0) is shallow: no deeper state of its electron was found, and a hydrogen-like model with a calculated band mass of 0.8 free-electron masses binds it by roughly 0.028 eV. No negative state was found to be stable in the gap.", "Counting from the valence-band top, the study from r²SCAN's energies, in the same gap, has (+1/0) shallow, about 0.028 eV from the conduction-band bottom by a hydrogen-like model.", "At a charge of +1, it has 6 Se at 2.59 to 2.86 Å, where Sc had 6 Se at 2.62 to 2.81 Å.", "In HSE06 some of the charge is in a band at a charge of 0, so that state is left out.", "Where Zr has a partly filled d or f shell, its levels are less sure, since its structures and spins come from semilocal functionals, and a hybrid too can misplace such a shell. At a charge of −1 the extra electrons spread widely from each of the search's usual starting structures that settled in PBEsol, whose conduction band lies too low. So four distorted starting structures were relaxed again at a k-point where that band lies 0.47 eV higher. None gave a settled structure with those electrons localised in the gap. A DX centre isn't ruled out.", "These further numbers aren't settled. A state at a charge of 0 isn't counted, since some of the charge is in a band. If it is counted, then by HSE06's own states, at +1 and 0, (+1/0) lies 0.05 eV inside the conduction band. The energy of so spread an electron depends on the cell. At its one k-point, the perfect crystal's lowest empty level lies 0.28 eV above the conduction-band bottom, and the electron gains up to 0.09 eV by exchange with itself.", "The remaining notes are on the crystal's structure and ground state.", "At its size, the gap in r²SCAN is typically 20 to 40% too narrow, by our tests, and can be under half the real one."], "on_the_method": {"known_error": "Twenty donors' levels were 0.13 eV from measured ones on average, but the eight deeper than 0.1 eV were 0.3 off and the worst 1.2."}}, "run_times": {"this_property": ["Our DFT code, r²SCAN single point (20 atoms, 24 k-points): 44 s on 4 vCPUs (Intel Xeon).", "Our DFT code, HSE06 single point (20 atoms, 48 k-points): 3.9 min on 32 vCPUs (Intel Xeon).", "Our DFT code, r²SCAN single point with band energies (20 atoms, 48 k-points, bands at 4 k-points): 11 s on 16 vCPUs (AMD EPYC).", "Our DFT code, r²SCAN DFPT Γ-point phonons, permittivity and Born charges with their ground state (20 atoms, 90 k-points, further k-points of its own for the field's response): 5.5 min on 16 vCPUs (AMD EPYC).", "pydefect, finite-size charge corrections, 12 runs: 2 to 3 s each on 4 vCPUs, summing to 25 s.", "Its runs, timed or not, include those on the perfect crystal, and the semilocal search for the defect's structures."]}}